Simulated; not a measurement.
{"property": "capture of carriers at a defect's level", "host": "silicon", "formula": "Si", "space_group": "Fd-3m", "defect": "Au on a site of Si next to an interstitial vanadium (V, which isn't a vacancy)", "symbol": "Au_Si–V_i", "level": "(+2/+1)", "series": ["Capture at the levels of Au_Si–V_i in silicon", "Capture at the (+2/+1) level of Au_Si in silicon, alone and with a neighbouring defect", "Capture at the (+2/+1) level of V_i in silicon, alone and with a neighbouring defect"], "method": "Every value is calculated by DFT, and not measured, in our plane-wave PAW DFT code. Each is under its method's name: the screened hybrid HSE06; DD-r²SCAN, which is r²SCAN with a share of 1/ε∞ = 0.089 of unscreened exact exchange; the middle-range hybrid HISS; or plain r²SCAN, whose gap is too narrow. The cell has 216 sites, on r²SCAN's lattice, with a shifted 2×2×2 k-mesh and smooth cutoffs centred on 360 eV (HSE06 and HISS) and 420 eV (DD-r²SCAN and r²SCAN). Each charge's start came from a search of many sites, shapes and spins in r²SCAN and HSE06, on an earlier build. HSE06 relaxed those starts. To find two states that a downhill path joins, one charge's structure is then given the other charge and relaxed. Each method relaxed both states at those spins, and followed each along the line through the minima, with closed shells kept unpolarised. Lower electronic states were searched for at both minima's structures, and not at the other points. The points take a looser SCF tolerance than the default, which moved a test's energy by under 0.2 meV. Where the carrier leaves its orbital on the defect, the difference of the two curves is extended as a straight line. Levels have Kumagai and Oba's correction (Phys. Rev. B 89, 195205), and count from that method's own band edges. Cross-sections follow Alkauskas, Yan and Van de Walle (Phys. Rev. B 90, 075202), on each method's anharmonic curves. All take HSE06's electron–phonon coupling with the bands within 26 meV of the edge, uncorrected for the cell's charge, and a point charge's Sommerfeld factor at HSE06's harmonic mean mass. That analysis is by our own code. There is no spin–orbit coupling, dispersion term, vibrational entropy or narrowing of the gap by vibrations.", "lab_check": {"result": "This kind missed most of the marks that were set before it was compared with measurements. Only its levels passed. The figures are HSE06's, mostly for Si, Ge and GaN, and no gate oxide or silicon nitride was checked.", "levels": "Passed in HSE06 and DD-r²SCAN, and missed in the other two. 55 of 57 were found, and missed by 0.13 eV on average (10% of the gap), and by up to 0.67. DD-r²SCAN's missed by 0.13, HISS's by 0.18 and r²SCAN's by 0.28. Differences within a host missed by 0.14 eV, which is 90% of their mean size, though those over 0.2 eV had the right sign in 93% of pairs. The only three in oxides (Ga₂O₃ and ZnO) were all about 0.4 eV too shallow (34 to 71% of their depth). HSE06's gaps of GaN and AlN are 8% too narrow, and the other hybrids' 5 to 16% too wide. Oxides' gaps may be further off.", "relaxation_energies": "Missed. 20 were too large by 0.17 eV on average (53% of the measured mean), as an offset and not a factor, and the other hybrids' were larger still. In GaN about 0.07 eV of that comes from how the measured ones are defined. Changes within a host were good to 28%, and those over 0.1 eV had the right sign in 96% of pairs. Ten phonon energies were 37% too low, largely as they leave out the ions beyond the cell.", "light": "Missed. All 16 energies were too low, by 0.45 eV on average (17%; DD-r²SCAN's missed by 12% and HISS's by 11%) and by up to 1.3 in ZnO, though changes over 0.2 eV within a host all had the right sign. Ten widths in GaN were within 11% on average, but their order was unreliable.", "cross_sections": "Missed badly. 30 of 44 got a value. The 16 that release under three times their relaxation energy were off by a median factor of 10, and by up to 10⁵. The other 14 were off by a median factor of about 6,000, and by up to 10¹⁰ or more, nearly all too low, as were all 7 at attractive centres.", "barriers": "Missed. The cross-sections' own had a value for only 11, which missed by 0.02 eV on average, or as much as their size. Of the 16 classical barriers on the curves, 8 were under 0.1 eV, and the rest were 0.12 to 2.3 eV. So a high barrier or a small cross-section here doesn't show that the real capture is slow."}, "known_error": "A random sample, of 69 levels of 25 defects, was repeated in HSE06 in a cell about twice as large, at one k-point. In gaps over 2 eV the levels moved by 0.3% of the gap on average, the relaxation energies by 1.5% of their mean and the barriers by 5% of theirs. In narrower gaps those were 1.3%, 7% and 27%, the last mostly in a few cases. Cross-sections typically moved under twofold, but at worst by over 10⁵ (in Ge). By the later, fuller set of those repeats, about one in nine distances between the minima, and one in seven Huang–Rhys factors, moved by 10% or more. Searching 26 crossings in all coordinates changed their barriers by about 20% of their mean, and lowered 5 by over 0.1 eV. In a small cell, VASP's HSE06 repeated 172 sums of the two relaxation energies to 0.3% of their mean in the wider gaps, and to 0.5% in the narrower. In one more it ended in another electronic state, and was 55% higher. A barrier that rests on an extended curve is rough. Searching 61 defects again, with three times the random moves, found a lower state at 7 of their 183 stable charges (4%).", "definitions": "Q is the mass-weighted distance along the straight line from the higher charge's minimum (x = 0) to the lower's (x = 1). A charge's relaxation energy is its energy at the other's structure above its own minimum. Its phonon energy is from the cell's curvature along Q about that minimum, and its Huang–Rhys factor counts the phonons in its relaxation. A barrier on the curves is the least classical energy at which the two states meet, with the carrier at its band's edge. Tunnelling or a crossing off the line can make a real activation energy far lower, and a repulsive centre's field adds to it. Marcus's is (released − λ)²/4λ, for the mean relaxation energy λ, where the two are within twofold. A capture is inverted if it releases more than the final charge's relaxation energy. Light's energies are vertical ones, between the level and that band's edge. They're given where they lie in the gap and both charges keep the carrier on the defect, and don't show that it glows. A width is at half height, for a Gaussian. It takes one vibration along the line for all those in the cell, and so is narrower than they would give wherever soft and stiff ones both take part. A cross-section is for direct capture by many phonons alone, into one final structure, and is the coefficient over √(3kT/m), with the density-of-states mass. It leaves out capture through excited or hydrogen-like states, other vibrations, Auger capture and light, so a real one can be far larger. The carrier is taken to be in its band, though many oxides trap holes by themselves. A host's atom between the sites, with an empty site beside it, has sometimes just swung aside by about 1 Å, with its bonds whole. A small v is a vacancy.", "notes_with_values_in_HSE06_unless_they_name_another_method": ["Some of these results are doubtful; see the notes after them."], "band_gap_eV": {"HSE06": 1.14, "DD-r²SCAN": 1.15, "HISS": 1.42, "r²SCAN": 0.77}, "level_above_valence_band_eV": {"HSE06": 0.09, "DD-r²SCAN": 0.06, "HISS": 0.18, "r²SCAN": -0.07}, "distance_between_the_minima_u½Å": {"HSE06": 1.3, "DD-r²SCAN": 1.2, "HISS": 1.34, "r²SCAN": 1.03}, "longest_move_of_an_atom_Å": {"HSE06": 0.09, "DD-r²SCAN": 0.08, "HISS": 0.09, "r²SCAN": 0.07}, "states": [{"charge": 2, "net_spin_μB": 2, "structure_in_HSE06": "One Au lies on a 4-fold site of Si, with 4 Si at 2.42 to 2.48 Å and 1 V at 2.75 Å. One V lies between the sites, with 9 Si at 2.45 to 2.77 Å and 1 Au at 2.75 Å. Those two atoms are 2.75 Å apart.", "relaxation_energy_eV": {"HSE06": 0.09, "DD-r²SCAN": 0.08, "HISS": 0.11, "r²SCAN": 0.06}, "phonon_energy_meV": {"HSE06": 21, "DD-r²SCAN": 22, "HISS": 23, "r²SCAN": 21}, "Huang_Rhys_factor": {"HSE06": 4.3, "DD-r²SCAN": 3.7, "HISS": 4.9, "r²SCAN": 2.7}}, {"charge": 1, "net_spin_μB": 1, "structure_in_HSE06": "One Au lies on a 4-fold site of Si, with 4 Si at 2.40 to 2.46 Å and 1 V at 2.75 Å. One V lies between the sites, with 9 Si at 2.43 to 2.77 Å and 1 Au at 2.75 Å. Those two atoms are 2.75 Å apart.", "relaxation_energy_eV": {"HSE06": 0.09, "DD-r²SCAN": 0.08, "HISS": 0.11, "r²SCAN": 0.06}, "phonon_energy_meV": {"HSE06": 22, "DD-r²SCAN": 22, "HISS": 23, "r²SCAN": 22}, "Huang_Rhys_factor": {"HSE06": 4.3, "DD-r²SCAN": 3.7, "HISS": 4.9, "r²SCAN": 2.8}}], "electron_capture": {"reaction": "Au_Si–V_i(+2) + e⁻ → Au_Si–V_i(+1)", "centre": "attractive", "energy_released_eV": {"HSE06": 1.05, "DD-r²SCAN": 1.09, "HISS": 1.24, "r²SCAN": 0.85}, "barrier_rests_on_an_extended_curve_in": "HSE06, DD-r²SCAN, HISS and r²SCAN", "barrier_on_the_curves_eV": {"HSE06": "over 2.5", "DD-r²SCAN": "over 2.5", "HISS": "over 2.5", "r²SCAN": "over 2.5"}, "Marcus's_barrier_eV": {"HSE06": 2.49, "DD-r²SCAN": "over 2.5", "HISS": "over 2.5", "r²SCAN": "over 2.5"}, "emitted_light_eV": {"HSE06": 0.96, "DD-r²SCAN": 1.01, "HISS": 1.13}, "its_width_at_0_K_eV": {"HSE06": 0.11, "DD-r²SCAN": 0.1, "HISS": 0.12}, "absorbed_light_that_frees_the_carrier_eV": {"HISS": 1.35}, "doubts_on_the_cross_section": "In HSE06 the capture releases over three times its relaxation energy, where one vibration gives far too little, and other routes usually take over. An attractive centre often captures much faster through its hydrogen-like states.", "direct_multiphonon_cross_section_at_300_K_cm²": {"HSE06": "under 1e-24", "DD-r²SCAN": "under 1e-24", "HISS": "under 1e-24", "r²SCAN": "under 1e-24"}, "in_HSE06": {"coupling_eV_per_u½Å": 0.0072, "coupling_taken_at": "Au_Si–V_i(+1)", "Sommerfeld_factor_at_300_K": 15.0}}, "hole_capture": {"reaction": "Au_Si–V_i(+1) + h⁺ → Au_Si–V_i(+2)", "centre": "repulsive", "energy_released_eV": {"HSE06": 0.09, "DD-r²SCAN": 0.06, "HISS": 0.18, "r²SCAN": -0.07}, "barrier_on_the_curves_eV": {"HSE06": 0.0, "DD-r²SCAN": 0.0, "HISS": 0.01, "r²SCAN": 0.07}, "Marcus's_barrier_eV": {"HSE06": 0.0, "DD-r²SCAN": 0.0, "HISS": 0.01, "r²SCAN": 0.07}, "emitted_light_eV": {"HISS": 0.07}, "absorbed_light_that_frees_the_carrier_eV": {"HSE06": 0.18, "DD-r²SCAN": 0.14, "HISS": 0.29}, "direct_multiphonon_cross_section_at_300_K_cm²": {"HSE06": 5e-16, "DD-r²SCAN": 3.7e-16, "HISS": 5.6e-16}, "its_range_among_the_hybrids_in_decades": 0.2, "in_HSE06": {"coupling_eV_per_u½Å": 0.022, "coupling_taken_at": "Au_Si–V_i(+2)", "Sommerfeld_factor_at_300_K": 0.042, "coefficient_at_300_K_cm³_per_s": 7.8e-09, "cross_section_cm²": {"150 K": 2.8e-16, "450 K": 5.9e-16}, "its_activation_energy_near_300_K_eV": 0.01}}, "agreement_between_methods": {"the_level_lies": {"in the gap's lower half": "HSE06, DD-r²SCAN and HISS", "outside the gap": "r²SCAN"}, "the_lower_barrier_on_the_curves_is": {"the hole's": "HSE06, DD-r²SCAN, HISS and r²SCAN"}, "the_electron's_capture_is": {"inverted": "HSE06, DD-r²SCAN, HISS and r²SCAN"}, "the_hole's_capture_is": {"not inverted": "HSE06, DD-r²SCAN and r²SCAN", "inverted": "HISS"}, "range_of_λ_among_the_hybrids_as_percent_of_its_mean": 32}, "atoms_in_HSE06": {"orbital_that_takes_the_carrier": "By Löwdin's projections at x = 0.5 and one k-point, which can make like atoms differ, it has 19% on Si2 (mostly p), 19% on Si1 (mostly p) and 10% on Au1 (mostly p), and 13% on the half of the atoms that is furthest from the defect.", "bonds_and_near_distances_that_change_most_Å_from_+2_to_+1": ["Si2–Si13 2.408 → 2.366", "Si1–Si12 2.408 → 2.367", "Si12–Si14 2.400 → 2.367", "Si15–Si13 2.400 → 2.367", "Si3–Au1 2.478 → 2.458", "Si4–Au1 2.478 → 2.458"], "columns": "atom | place at x = 0, in Å from the defect's middle | move to x = 1, in Å | moments at x = 0 and 1, in μB", "nearest_atoms": ["V1 | 1.37 0.00 0.00 | -0.02 0.00 0.00 | 2.05 2.05", "Au1 | -1.37 0.00 0.00 | -0.02 0.00 0.00 | -0.11 -0.30", "Si1 | -2.93 -1.31 -1.31 | 0.07 -0.04 -0.04 | -0.02 -0.16", "Si2 | -2.93 1.31 1.31 | 0.07 0.04 0.04 | -0.02 -0.16", "Si3 | 0.03 -1.45 1.45 | -0.02 0.02 -0.01 | -0.07 -0.09", "Si4 | 0.03 1.45 -1.45 | -0.02 -0.01 0.01 | -0.07 -0.09", "Si5 | 2.80 -1.43 -1.43 | -0.01 0.00 0.00 | 0.04 0.05", "Si6 | 2.80 1.43 1.43 | -0.01 0.00 0.00 | 0.04 0.05", "Si7 | 4.12 0.00 0.00 | -0.01 0.00 0.00 | 0.06 0.06", "Si8 | 1.40 -2.77 0.01 | -0.02 0.01 0.00 | 0.04 0.03", "Si9 | 1.40 -0.01 2.77 | -0.02 0.00 -0.01 | 0.04 0.03", "Si10 | 1.40 2.77 -0.01 | -0.02 0.00 0.00 | 0.04 0.03", "Si11 | 1.40 0.01 -2.77 | -0.02 0.00 0.00 | 0.04 0.03", "Si12 | -1.42 -2.63 -2.63 | -0.02 -0.05 -0.05 | 0.00 -0.04", "Si13 | -1.42 2.63 2.63 | -0.02 0.05 0.05 | 0.00 -0.04", "Si14 | -2.76 -4.04 -4.04 | 0.01 -0.04 -0.03 | 0.00 -0.03", "Si15 | -2.76 4.04 4.04 | 0.01 0.03 0.04 | 0.00 -0.03"]}, "curves_in_HSE06": {"columns": "x | Q in u½Å | the cell's energy in eV above its own minimum, of Au_Si–V_i(+2) | of Au_Si–V_i(+1). Brackets mark a point that the curve leaves out, as one charge's electrons are changing their state there or before it, and a dash one that wasn't obtained.", "points": ["-5.58 | -7.24 | 2.568 | –", "-4.00 | -5.19 | 1.382 | (2.045)", "-2.57 | -3.34 | 0.591 | 1.131", "-1.24 | -1.60 | 0.139 | 0.458", "0.00 | 0.00 | 0.000 | 0.093", "0.25 | 0.32 | 0.006 | 0.053", "0.50 | 0.65 | 0.023 | 0.023", "0.75 | 0.97 | 0.051 | 0.006", "1.00 | 1.30 | 0.091 | 0.000", "2.22 | 2.88 | 0.438 | 0.142", "3.50 | 4.54 | (0.928) | 0.600", "4.82 | 6.26 | – | 1.174", "7.62 | 9.89 | – | 3.349"]}, "host_crystal": {"primitive_cell_Å": ["0.0000 2.7221 -2.7221", "-2.7221 -2.7221 0.0000", "0.0000 2.7221 2.7221"], "supercell_matrix": [[-3, -6, -3], [-3, 0, 3], [-3, 0, -3]], "nearest_image_Å": 16.3, "means_over_directions_in_HSE06": {"optical_permittivity": 11.22, "static_permittivity": 11.2}, "masses_of_one_band_and_valley_in_HSE06": {"electron": {"density_of_states": 0.32, "harmonic_mean": 0.26}, "hole": {"density_of_states": 0.57, "harmonic_mean": 0.22}}}, "notes_on_the_results": {"notes_with_values_in_HSE06_unless_they_name_another_method": ["Au_Si–V_i(+1) has opposed moments, and may be a broken-symmetry stand-in for its true spin state.", "In r²SCAN the level lies outside the gap, so one of the two charges would give up its carrier to a band."]}, "run_times": ["HSE06 relaxation and search for lower electronic states in our DFT code, 3 runs (217 atoms): 43 to 52 s each on one H100.", "HSE06 in our DFT code: both charges' relaxations, the points of both curves, and the searches for lower electronic states (217 atoms): 492 s on one H100.", "HSE06 relaxation of the perfect supercell, and band edges in the primitive cell, in our DFT code (216 atoms): 15 s on one H200.", "HSE06 electron–phonon couplings with the band edges in our DFT code (217 atoms): 429 s on one H100.", "DD-r²SCAN in our DFT code: both charges' relaxations, the points of both curves, and the searches for lower electronic states (217 atoms): 760 s on one H100.", "DD-r²SCAN relaxation of the perfect supercell, and band edges in the primitive cell, in our DFT code (216 atoms): 18 s on one H100.", "HISS in our DFT code: both charges' relaxations, the points of both curves, and the searches for lower electronic states (217 atoms): 559 s on one H100.", "HISS relaxation of the perfect supercell, and band edges in the primitive cell, in our DFT code (216 atoms): 27 s on one H200.", "r²SCAN in our DFT code: both charges' relaxations, the points of both curves, and the searches for lower electronic states (217 atoms): 4,331 s on 32 vCPUs (AMD EPYC 9755).", "r²SCAN relaxation of the perfect supercell, and band edges in the primitive cell, in our DFT code (216 atoms): 38 s on 32 vCPUs (AMD EPYC)."]}